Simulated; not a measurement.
{"property": "hyperfine couplings of a paramagnetic defect, as ESR and ENDOR would see them", "host": "wurtzite AlN", "formula": "AlN", "defect": "Be on a site of Al next to Si on a site of Al", "symbol": "Be_Al–Si_Al", "charge": 1, "spin_S": "1/2", "method": "Every coupling is calculated by DFT, and not measured, in the plane-wave PAW program VASP 6.6.1 (a patched build), with the tensors as in Szász, Hornos, Marsman and Gali (Phys. Rev. B 88, 075202). Each is under its method's name: the screened hybrid HSE06; DD-PBE0, an unscreened hybrid with a share of 1/ε∞ = 0.236 of exact exchange (with ε∞ from r²SCAN in our DFT code); the meta-GGA r²SCAN; or the GGA PBEsol. With less exact exchange a trapped carrier tends to spread further. The cell has 160 sites, on r²SCAN's lattice from our DFT code, with the Γ point alone, a cutoff of 400 eV and the PAW files Al_GW, Be_sv, N and Si_GW. The starting structure and the spin came from an earlier search over sites, shapes and spins, in r²SCAN and HSE06 in our DFT code. HSE06 relaxed it at that spin, aiming at forces under 0.05 eV/Å. Each method was then made self-consistent at that one structure and spin, from HSE06's orbitals. To show the one k-point's error, which is probably smaller in the hybrids, PBEsol was also run on a 2×2×2 Monkhorst–Pack mesh. The contact term includes VASP's perturbative term for the core's polarisation at N, which VASP finds with a GGA's potential in every method. It leaves out the frozen core's polarisation at Al and Si. The calculation is scalar-relativistic, with no spin–orbit coupling, and so has no g shift and no orbital term. It has no vibrations either. Nuclear spins, moments and abundances are from EasySpin's table, after Stone (IAEA INDC(NDS)-0658 and 0650).", "lab_check": "For nuclei other than transition-metal guests' own, the method passed its check against 73 measured couplings of 45 centres: HSE06's median error in a coupling's size was 7%, with 65 within 30%. DD-PBE0's was 7%, r²SCAN's 10% and PBEsol's 19%. HSE06's median error in 16 measured quadrupole couplings' sizes was 8%, and 58 of 71 centres had the point group of their source's model. Signs weren't checked, and many of the measured values were read from abstracts or from others' tables. Another 8 measured centres have no finished calculation.", "known_error": "In tests in HSE06 on a few centres, the largest coupling of the atom with the most spin changed by up to 7% in a cell twice as large (5 centres, in SiC, AlN, Si₃N₄ and HfO₂), by up to 3% with a higher cutoff and finer grids (9 centres), and by under 1% when relaxed further (10). In the first two of those tests, weaker couplings changed by up to 11% and 6%. All of those were at the Γ point. For five more centres in smaller cells of InGaZnO₄, In₂O₃ and ZnO, three of them at a mean-value point, the higher cutoff and finer grids changed none by over 4%. In narrower gaps the spin reaches further, and the errors are larger: for Se⁺ in Si, in PBEsol, 512 sites on a mesh changed the nearest Si's coupling by about 20%, and a weaker one by over a factor of two. Each PAW file was tested on a few small radicals or free ions, against all-electron X2C in PySCF in the same functional, with the coupling's operator by our own code. Each isotope below has VASP's error in a for the worst test with s-like spin, and for the worst with pure p or d spin, whose a comes from polarisation alone, where there was such a test. Those errors are percentages of the all-electron HSE06 value, and a positive one lies on the side away from zero. With p or d spin, much of r²SCAN's and PBEsol's difference from HSE06 in a is this error in the core's treatment, so b and the atoms' spins compare the functionals more fairly. The field gradients weren't tested in that way. Quadrupole couplings of B, Zn, Ga, Ge and In may be somewhat off. Searching 61 defects again, with three times the random moves, found a lower state at 7 of their 183 stable charges (4%).", "definitions": "Couplings are for H = S·A·I, with the state's whole spin S, and include the sign of the isotope's magnetic moment. The isotropic part a is the contact term. The axial part b is half of the dipolar principal value of largest size, so an axial tensor has a + 2b along its axis and a − b across it. At g = 2, 28.0 MHz splits a line by 1 mT. Vzz is the electric field gradient's principal value of largest size, and η is |Vxx − Vyy|/|Vzz|. In the methods other than HSE06, b and Vzz are from the principal values whose axes lie nearest to HSE06's. An atom's spin is the net spin, in electrons, of all the space that is nearer to it than to any other atom, so a vacancy's is shared among its neighbours. The parts by angular momentum are those within its PAW sphere, which misses much of a diffuse orbital and can take in some of a neighbour's. Places are in Å from the defect's middle. They and the axes are in the Cartesian frame of the primitive cell below. A small v is a vacancy.", "notes": ["The quadrupole coupling of Al may be somewhat too small, through its PAW file.", "The quadrupole coupling of Be may be somewhat too large, through its PAW file.", "In r²SCAN the a of Be is a little rough. "], "structure_in_HSE06": {"in_words": "One Be lies 0.44 Å from a 4-fold site of Al, with 3 N at 1.70 to 1.78 Å. One Si lies on a 4-fold site of Al, with 4 N at 1.77 to 1.78 Å. Those two atoms are 2.74 Å apart.", "atoms_as_element_x_y_z_spin": ["Be 0.79 0.45 1.02 0.01", "Si -0.79 -0.45 -1.02 0.00", "N 0.76 2.15 0.88 0.03", "N 2.24 -0.41 0.88 0.03", "N -0.74 -0.42 0.75 0.01", "N -0.79 -2.14 -1.59 0.00", "N -2.25 0.39 -1.59 0.00", "N 0.67 0.39 -1.60 0.00", "N 0.77 0.44 3.61 0.77"]}, "spin_on_all_atoms_by_element": {"HSE06": {"Al": 0.01, "Be": 0.01, "N": 0.98, "Si": 0.0}, "DD-PBE0": {"Al": 0.01, "Be": 0.01, "N": 0.98, "Si": 0.0}, "r²SCAN": {"Al": 0.0, "Be": 0.01, "N": 0.99, "Si": 0.0}, "PBEsol": {"Al": 0.02, "Be": 0.01, "N": 0.96, "Si": 0.0}, "PBEsol on the mesh": {"Al": 0.02, "Be": 0.01, "N": 0.96, "Si": 0.0}}, "isotopes": {"⁹Be": {"I": "3/2", "γ/2π_MHz/T": -5.983, "Q_barn": 0.0529, "natural_abundance_percent": 100.0, "tests_on_radicals": {"with s-like spin": {"all_electron_a_in_HSE06_MHz": -180, "VASP's_error_percent": {"HSE06": 0, "r²SCAN": -8, "PBEsol": 1}}, "VASP's_error_in_b_in_HSE06_percent": -4}}, "²⁹Si": {"I": "1/2", "γ/2π_MHz/T": -8.465, "natural_abundance_percent": 4.6832, "tests_on_radicals": {"with s-like spin": {"all_electron_a_in_HSE06_MHz": -416, "VASP's_error_percent": {"HSE06": 1, "r²SCAN": -5, "PBEsol": 2}}, "with pure p spin": {"all_electron_a_in_HSE06_MHz": -145, "VASP's_error_percent": {"HSE06": 3, "r²SCAN": -15, "PBEsol": 8}}, "VASP's_error_in_b_in_HSE06_percent": -1}}, "¹⁴N": {"I": "1", "γ/2π_MHz/T": 3.078, "Q_barn": 0.02044, "natural_abundance_percent": 99.632, "tests_on_radicals": {"with s-like spin": {"all_electron_a_in_HSE06_MHz": 127, "VASP's_error_percent": {"HSE06": 2, "r²SCAN": 13, "PBEsol": 5}}, "with pure p spin": {"all_electron_a_in_HSE06_MHz": 26.2, "VASP's_error_percent": {"HSE06": 6, "r²SCAN": 67, "PBEsol": 22}}, "VASP's_error_in_b_in_HSE06_percent": 3}}, "²⁷Al": {"I": "5/2", "γ/2π_MHz/T": 11.103, "Q_barn": 0.1466, "natural_abundance_percent": 100.0, "tests_on_radicals": {"with s-like spin": {"all_electron_a_in_HSE06_MHz": 640, "VASP's_error_percent": {"HSE06": -1, "r²SCAN": -5, "PBEsol": 0}}, "with pure p spin": {"all_electron_a_in_HSE06_MHz": -118, "VASP's_error_percent": {"HSE06": 4, "r²SCAN": 11, "PBEsol": -4}}, "VASP's_error_in_b_in_HSE06_percent": 0}}}, "about_the_shells": "No symmetry was imposed on the runs. The approximate point group has those of the crystal's operations that keep the nearby atoms within 0.07 Å (0.2 Å in a flexible network, if its bonds match), and the main spins and their couplings within 15%, in HSE06 or on a mesh if one was run. Spins and tensors are averaged over it, since the supercell and its k-point often have less symmetry than the defect. Where they split like nuclei by more than that, the group found is too low. A shell is the nuclei of one element that lie about as far from the defect's middle and whose principal values match within about 5% of the largest, by symmetry or by chance. Its values are their mean, and its place, neighbours and axis are those of one of them. Only the defect's own atoms, those with the most spin and the most strongly coupled are given, and none that lies nearly as close to the defect's image in the next cell. The values are for one frozen structure, whose spin can be gathered on fewer atoms than ESR finds. A real centre that hops or tunnels between like distortions shows their average, and one on another of the host's sites may differ.", "approximate_point_group": "Cs", "shells": [{"nucleus": "⁹Be", "count": 1, "role": "the defect's own", "place_Å": "0.79 0.45 1.02", "from_the_nearest_atom_with_the_most_spin_Å": 2.59, "neighbours": "3 N at 1.70 to 1.78 Å", "spin_on_each_atom": {"HSE06": 0.01, "DD-PBE0": 0.01, "r²SCAN": 0.007, "PBEsol": 0.011, "PBEsol on the mesh": 0.011}, "spin_in_its_sphere_in_HSE06": {"s": -0.001, "p": -0.001}, "isotropic_a_MHz": {"HSE06": 1.6, "DD-PBE0": 1.57, "r²SCAN": 2.11, "PBEsol": -0.36, "PBEsol on the mesh": -0.33}, "axial_b_MHz": {"HSE06": -0.63, "DD-PBE0": -0.62, "r²SCAN": -0.55, "PBEsol": -0.45, "PBEsol on the mesh": -0.46}, "principal_values_in_HSE06_MHz": [2.29, 2.18, 0.35], "axis_of_b_in_HSE06": "-0.05 -0.03 1.00", "quadrupole_coupling_eQVzz/h_MHz": {"HSE06": 2.03, "DD-PBE0": 2.02, "r²SCAN": 1.95, "PBEsol": 1.89, "PBEsol on the mesh": 1.89}, "η_in_HSE06": 0.28}, {"nucleus": "²⁹Si", "count": 1, "role": "the defect's own", "place_Å": "-0.79 -0.45 -1.02", "from_the_nearest_atom_with_the_most_spin_Å": 4.97, "neighbours": "4 N at 1.77 to 1.78 Å", "spin_on_each_atom": {"HSE06": 0.001, "DD-PBE0": 0.001, "r²SCAN": 0.001, "PBEsol": 0.001, "PBEsol on the mesh": 0.001}, "spin_in_its_sphere_in_HSE06": {"p": 0.001}, "isotropic_a_MHz": {"HSE06": -0.55, "DD-PBE0": -0.61, "r²SCAN": -0.67, "PBEsol": -0.27, "PBEsol on the mesh": -0.97}, "axial_b_MHz": {"HSE06": -0.35, "DD-PBE0": -0.35, "r²SCAN": -0.37, "PBEsol": -0.35, "PBEsol on the mesh": -0.32}, "principal_values_in_HSE06_MHz": [-1.25, -0.23, -0.17], "axis_of_b_in_HSE06": "0.10 0.06 0.99"}, {"nucleus": "¹⁴N", "count": 1, "role": "the one with the most spin in HSE06", "place_Å": "0.77 0.44 3.61", "neighbours": "3 Al at 1.89 Å", "spin_on_each_atom": {"HSE06": 0.77, "DD-PBE0": 0.767, "r²SCAN": 0.732, "PBEsol": 0.607, "PBEsol on the mesh": 0.618}, "spin_in_its_sphere_in_HSE06": {"s": 0.017, "p": 0.489}, "isotropic_a_MHz": {"HSE06": 21.7, "DD-PBE0": 21.3, "r²SCAN": 42.6, "PBEsol": 14.9, "PBEsol on the mesh": 15.3}, "core's_part_of_a_in_HSE06_MHz": -35.1, "axial_b_MHz": {"HSE06": 35.4, "DD-PBE0": 35.3, "r²SCAN": 34.3, "PBEsol": 27.8, "PBEsol on the mesh": 28.3}, "principal_values_in_HSE06_MHz": [92.5, -13.7, -13.7], "axis_of_b_in_HSE06": "-0.01 -0.01 1.00", "quadrupole_coupling_eQVzz/h_MHz": {"HSE06": 5.8, "DD-PBE0": 5.79, "r²SCAN": 5.51, "PBEsol": 4.6, "PBEsol on the mesh": 4.68}, "η_in_HSE06": 0.0}, {"nucleus": "²⁷Al", "count": 1, "place_Å": "-0.83 -0.48 3.98", "from_the_nearest_atom_with_the_most_spin_Å": 1.89, "neighbours": "4 N at 1.87 to 1.89 Å", "spin_on_each_atom": {"HSE06": 0.0, "DD-PBE0": 0.0, "r²SCAN": -0.002, "PBEsol": 0.002, "PBEsol on the mesh": 0.002}, "spin_in_its_sphere_in_HSE06": {"s": -0.003, "p": -0.005, "d": 0.004}, "isotropic_a_MHz": {"HSE06": -27.5, "DD-PBE0": -27.3, "r²SCAN": -27.4, "PBEsol": -21.2, "PBEsol on the mesh": -21.6}, "axial_b_MHz": {"HSE06": 1.2, "DD-PBE0": 1.2, "r²SCAN": 0.92, "PBEsol": 0.89, "PBEsol on the mesh": 0.93}, "principal_values_in_HSE06_MHz": [-29.1, -28.2, -25.1], "axis_of_b_in_HSE06": "0.87 0.50 -0.04", "quadrupole_coupling_eQVzz/h_MHz": {"HSE06": 4.4, "DD-PBE0": 4.4, "r²SCAN": 4.12, "PBEsol": 3.99, "PBEsol on the mesh": 3.99}, "η_in_HSE06": 0.03}, {"nucleus": "²⁷Al", "count": 2, "place_Å": "2.37 -0.48 3.97", "from_the_nearest_atom_with_the_most_spin_Å": 1.89, "neighbours": "4 N at 1.87 to 1.90 Å", "spin_on_each_atom": {"HSE06": -0.002, "DD-PBE0": -0.002, "r²SCAN": -0.004, "PBEsol": 0.0, "PBEsol on the mesh": 0.0}, "spin_in_its_sphere_in_HSE06": {"s": -0.003, "p": -0.005, "d": 0.004}, "isotropic_a_MHz": {"HSE06": -27.3, "DD-PBE0": -27.2, "r²SCAN": -27.2, "PBEsol": -21.4, "PBEsol on the mesh": -21.5}, "axial_b_MHz": {"HSE06": 1.02, "DD-PBE0": 1.02, "r²SCAN": 0.74, "PBEsol": 0.72, "PBEsol on the mesh": 0.76}, "principal_values_in_HSE06_MHz": [-28.7, -28.0, -25.3], "axis_of_b_in_HSE06": "0.87 -0.49 0.03", "quadrupole_coupling_eQVzz/h_MHz": {"HSE06": 4.92, "DD-PBE0": 4.92, "r²SCAN": 4.69, "PBEsol": 4.65, "PBEsol on the mesh": 4.64}, "η_in_HSE06": 0.31}, {"nucleus": "¹⁴N", "count": 1, "place_Å": "-0.79 -0.46 5.87", "from_the_nearest_atom_with_the_most_spin_Å": 2.89, "neighbours": "4 Al at 1.89 Å", "spin_on_each_atom": {"HSE06": 0.044, "DD-PBE0": 0.044, "r²SCAN": 0.05, "PBEsol": 0.058, "PBEsol on the mesh": 0.059}, "spin_in_its_sphere_in_HSE06": {"s": 0.002, "p": 0.033}, "isotropic_a_MHz": {"HSE06": 3.6, "DD-PBE0": 3.54, "r²SCAN": 4.55, "PBEsol": 2.38, "PBEsol on the mesh": 2.23}, "core's_part_of_a_in_HSE06_MHz": -2.39, "axial_b_MHz": {"HSE06": 2.56, "DD-PBE0": 2.58, "r²SCAN": 2.88, "PBEsol": 3.1, "PBEsol on the mesh": 3.13}, "principal_values_in_HSE06_MHz": [8.73, 1.06, 1.02], "axis_of_b_in_HSE06": "-0.52 -0.30 0.80", "quadrupole_coupling_eQVzz/h_MHz": {"HSE06": 0.2, "DD-PBE0": 0.2, "r²SCAN": 0.23, "PBEsol": 0.3, "PBEsol on the mesh": 0.29}, "η_in_HSE06": 0.39}, {"nucleus": "¹⁴N", "count": 2, "place_Å": "2.33 -0.46 5.87", "from_the_nearest_atom_with_the_most_spin_Å": 2.89, "neighbours": "4 Al at 1.89 to 1.90 Å", "spin_on_each_atom": {"HSE06": 0.043, "DD-PBE0": 0.043, "r²SCAN": 0.049, "PBEsol": 0.057, "PBEsol on the mesh": 0.057}, "spin_in_its_sphere_in_HSE06": {"s": 0.002, "p": 0.032}, "isotropic_a_MHz": {"HSE06": 3.5, "DD-PBE0": 3.44, "r²SCAN": 4.45, "PBEsol": 2.39, "PBEsol on the mesh": 2.21}, "core's_part_of_a_in_HSE06_MHz": -2.31, "axial_b_MHz": {"HSE06": 2.48, "DD-PBE0": 2.49, "r²SCAN": 2.8, "PBEsol": 3.06, "PBEsol on the mesh": 3.03}, "principal_values_in_HSE06_MHz": [8.46, 1.04, 1.0], "axis_of_b_in_HSE06": "0.51 -0.29 0.81", "quadrupole_coupling_eQVzz/h_MHz": {"HSE06": 0.21, "DD-PBE0": 0.21, "r²SCAN": 0.24, "PBEsol": 0.33, "PBEsol on the mesh": 0.29}, "η_in_HSE06": 0.45}, {"nucleus": "²⁷Al", "count": 1, "place_Å": "0.77 0.44 6.45", "from_the_nearest_atom_with_the_most_spin_Å": 2.84, "neighbours": "4 N at 1.89 to 1.90 Å", "spin_on_each_atom": {"HSE06": -0.003, "DD-PBE0": -0.003, "r²SCAN": -0.004, "PBEsol": -0.002, "PBEsol on the mesh": -0.001}, "spin_in_its_sphere_in_HSE06": {"s": 0.001, "p": -0.002, "d": -0.001}, "isotropic_a_MHz": {"HSE06": 6.6, "DD-PBE0": 6.79, "r²SCAN": 7.16, "PBEsol": 7.67, "PBEsol on the mesh": 9.09}, "axial_b_MHz": {"HSE06": 0.4, "DD-PBE0": 0.41, "r²SCAN": 0.39, "PBEsol": 0.47, "PBEsol on the mesh": 0.49}, "principal_values_in_HSE06_MHz": [7.41, 6.2, 6.19], "axis_of_b_in_HSE06": "0.00 0.00 1.00", "quadrupole_coupling_eQVzz/h_MHz": {"HSE06": 1.28, "DD-PBE0": 1.28, "r²SCAN": 1.35, "PBEsol": 1.44, "PBEsol on the mesh": 1.39}, "η_in_HSE06": 0.09}], "agreement_between_methods": {"about": "Each is against HSE06. The overlap is 1 − Σ|s − s′|/Σ(|s| + |s′|) over all atoms, and is 1 where their spins are the same. The counts and the mean are over the shells above that have a principal value of 5 MHz or more in HSE06, and the mean is of the changes' sizes, in the principal value whose axis lies nearest to that of HSE06's largest. DD-PBE0 has nearly HSE06's share of exact exchange in this host, so their agreement is little test.", "DD-PBE0": {"overlap_of_the_atoms'_spins": 1.0, "shells_with_the_same_sign_of_a": "6 of 6", "same_strongest_shell": true, "mean_change_in_the_largest_principal_value_percent": 1}, "r²SCAN": {"overlap_of_the_atoms'_spins": 0.95, "shells_with_the_same_sign_of_a": "6 of 6", "same_strongest_shell": true, "mean_change_in_the_largest_principal_value_percent": 11}, "PBEsol": {"overlap_of_the_atoms'_spins": 0.84, "shells_with_the_same_sign_of_a": "6 of 6", "same_strongest_shell": true, "mean_change_in_the_largest_principal_value_percent": 15}}, "host_crystal": {"space_group": "P6_3mc", "primitive_cell_Å": ["3.1071 0.0000 0.0000", "-1.5536 2.6908 0.0000", "0.0000 0.0000 4.9789"], "supercell_matrix": [[-4, 0, 0], [1, -2, 2], [2, 5, 0]], "nearest_image_Å": 12.4}, "run_times": ["a rough start in PBEsol or PBEsol+U, an HSE06 relaxation, and the couplings in HSE06 and then in the three other methods, and in PBEsol on a mesh, in VASP (160 atoms): 4,808 s on 16 vCPUs (Intel Xeon)."]}